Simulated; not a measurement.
{"formula": "CoPdO2", "space_group": "R-3m", "property": "core-level shift in X-ray photoemission", "of": {"line": "O 1s", "reference": "IrO₂, in space group 136"}, "method": {"name": "r²SCAN without a U or spin–orbit coupling, with a core electron lifted to the Fermi level on one atom in a supercell of 64 atoms, and the valence electrons relaxed (ΔSCF). Our own script subtracts the reference crystal's result", "program": "VASP 6.6.1", "known_error": "In our tests on 43 lines of metals it missed the measured shifts by 0.3 eV on average, and Pd's and Pt's in intermetallics were about 0.6 too high."}, "notes": ["A positive shift is a higher binding energy than the reference's. The initial-state part is from the level's depth in the ground state, and the screening part is positive where the hole is screened less well than in the reference. Satellites, vibrations and surfaces are left out.", "The level's depth is from the crystal's own cell, and the screening part from two runs of the supercell with the same settings, with the hole and without. There the hole's atom is a species of its own, and the others may have softer PAW files.", "The reference was calculated at its measured structure."], "caution": "The crystal's structure or ground state is in some doubt; see the notes after the results.", "values": {"binding_energy_from_the_fermi_level_eV": 530.2, "binding_energy_shift_eV": 0.2, "initial_state_part_eV": -0.09, "screening_part_eV": 0.29, "counted_from": "the Fermi level", "reference_counted_from": "the Fermi level"}, "structure": {"cell": {"a": 2.829, "c": 17.764}, "sites": [["Co", "3a", 0, 0, 0], ["Pd", "3b", 0, 0, 0.5], ["O", "6c", 0, 0, 0.3877]], "relaxed_in": "r²SCAN+U (U = 2.3 eV on Co)", "starting_structure": "a calculated one from the Materials Project"}, "ground_state": {"method": "r²SCAN+U", "program": "our DFT code", "energy_above_hull_meV_per_atom": 0, "magnetic_order": "none"}, "notes_on_the_results": {"notes": ["The remaining notes are on the crystal's structure and ground state.", "The crystal comes out as a metal with its U, which suits insulators: a U favours moments, and an order of charges or orbitals that would open a gap can be missed."]}, "run_times": {"this_property": ["VASP, r²SCAN ground state with its core levels, 2 runs: 61 s (6 atoms, 1,408 k-points) and 2.2 min (4 atoms, 5,776 k-points) on 16 vCPUs (AMD EPYC).", "VASP, r²SCAN ΔSCF core-level binding energy from a ground state and a core-hole run, 2 runs: 11 min (64 atoms, 50 k-points) and 15 min (48 atoms, 75 k-points) on 16 vCPUs (Intel Xeon).", "Together these used 7.7 vCPU-hours.", "Its runs, timed or not, include those on its reference."]}}